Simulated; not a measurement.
{"formula": "K2TiPoS2", "space_group": "Cmcm", "property": "effective masses", "method": {"name": "r²SCAN+rVV10 without spin–orbit coupling or phonons, as the bare bands' conductivity masses, averaged over each edge's carriers at 300 K", "program": "The DFT code and BoltzTraP2 26.3.1", "known_error": "In our tests against HSE06 with spin–orbit coupling, r²SCAN's mean masses were 8% off for the electrons of 12 semiconductors and 13% off for the holes of nine, which were mostly too light."}, "notes": ["A carrier's mass is the harmonic mean over directions.", "The distance to the next band is the least at one k-point, among the states within 0.1 eV of the edge.", "Spin–orbit coupling on its heavy atoms can change the masses markedly.", "Coordinates of k are in the reciprocal axes of the conventional cell.", "The remaining notes are on the crystal's structure and ground state.", "Nearly all the compounds of Po from which the hull is built are copies of like elements' compounds, so a missing competing phase is likelier than usual.", "The ground state's two gaps alone don't show whether spin–orbit coupling has inverted the bands.", "Without spin–orbit coupling, the gap in r²SCAN+rVV10 of a compound of Pb, Bi or Po can be far wider than the real one, as it is in PbTe and Bi₂Te₃.", "With spin–orbit coupling a gap in r²SCAN+rVV10 is usually too narrow, unless the bands are inverted, so it needn't be nearer the real one than the gap without."], "values": {"electron_mass_mₑ": 0.9, "electron_masses_by_direction_mₑ": {"along c": 0.33, "along a": 5.3, "along b": 10}, "electron_density_of_states_mass_mₑ": 2.8, "effective_density_of_conduction_states_at_300_K_per_cm3": 1.2e+20, "conduction_bottom_at": "Γ", "distance_to_the_next_conduction_band_eV": 0.45, "hole_mass_mₑ": 0.67, "hole_masses_by_direction_mₑ": {"along b": 0.33, "along c": 0.83, "along a": 4.5}, "hole_density_of_states_mass_mₑ": 1.0, "effective_density_of_valence_states_at_300_K_per_cm3": 2.6e+19, "valence_top_at": "zone-boundary point k = (1, 0, 0)", "distance_to_the_next_valence_band_eV": 0.41}, "structure": {"cell": {"a": 11.448, "b": 9.256, "c": 6.521}, "sites": [["K", "8g", 0.1726, 0.1927, 0.25], ["Ti", "4c", 0, 0.5676, 0.25], ["Po", "4c", 0, 0.8561, 0.25], ["S", "8e", 0.3578, 0, 0]], "relaxed_in": "r²SCAN+rVV10", "starting_structure": "a guess, made by putting other elements into another crystal's structure, with its cell estimated from like compounds, by learned potentials and a fit to DFT's volumes"}, "ground_state": {"method": "r²SCAN+rVV10", "program": "dft", "energy_above_hull_meV_per_atom": 0, "magnetic_order": "none"}, "notes_on_the_results": {"notes": ["The conduction band comes within 0.02 eV of its bottom at the zone-boundary point k = (1, 0, 0) too."]}, "run_times": {"this_property": ["r²SCAN+rVV10 single point with band energies, 6 runs (12 atoms, 72 k-points): from 10 s (bands at 144 k-points) to 67 s (bands at 250 k-points) on 16 vCPUs, summing to 2.6 min.", "BoltzTraP2, band interpolation and Boltzmann transport (12 atoms, 4 bands, 653 irreducible k-points): 12 s on 4 vCPUs (AMD EPYC).", "Together these used 43 vCPU-minutes."]}}